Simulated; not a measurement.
{"formula": "Sc4SnN2S", "space_group": "P-6m2", "property": "optical response and colour of a metal", "method": {"name": "r²SCAN", "program": "dft", "known_error": "In our tests on 21 metals, its reflectance near 633 nm missed the measured one by 4 percentage points in the median, but by 19 to 28 in copper, TiN and AuAl₂, and in an earlier test by 38 in VN."}, "notes": ["The spectrum is that of independent particles, without local fields or spin–orbit coupling. The free electrons' damping isn't calculated, but taken as 0.1 eV. The transitions between bands are smeared by 0.1 eV, and their lifetimes, which would smooth peaks and dips, are left out.", "A reflectance is a flat surface's at normal incidence, and the colour is that of its mirror reflection in daylight. They and ε are means over polarisations. The film is free-standing and has that mean ε, and the sunlight is AM1.5G. The sphere is far smaller than the wavelength, and a value for a range is a mean over photon energy.", "The lowest plasmon is taken as the first energy at which ε₁ rises through zero with an ε₂ under 2, or under 5 if that zero is sharp. The strongest peak of energy loss can lie far higher. Over 8 eV ε₁ often grazes zero, so the plasmon can be many eV wide, and another zero could have counted. Its energy hasn't been tested against measurement."], "values": {"unscreened_plasma_energy_of_free_electrons_eV": 3.46, "least_unscreened_plasma_energy_over_polarisations_eV": 1.04, "polarisation_of_plasmon_and_onset": "across c", "lowest_plasmon_eV": 14.56, "interband_onset_eV": null, "reflectance_percent": {"450 nm": 38, "550 nm": 47, "633 nm": 47, "650 nm": 48}, "permittivity_at_633_nm": {"ε1": 1.4, "ε2": 11}, "interband_ε2": {"0.5 eV": 15, "0.75 eV": 20, "1 eV": 19, "1.25 eV": 34, "1.5 eV": 16, "2 eV": 11, "3 eV": 8.8, "5 eV": 8.2}, "colour_CIELAB": {"L*": 73, "a*": 0, "b*": 8, "C*": 8}, "sunlight_absorbed_by_an_opaque_piece_percent": 50, "daylight_through_a_10_nm_film_percent": 39, "width_of_hyperbolic_range_eV": 0.0, "absorption_of_a_small_sphere_in_water_um2_per_um3": {"400 to 700 nm": 21, "700 to 1350 nm": 5.3}, "mean_interband_ε2_from_800_to_2500_nm": 22}, "structure": {"cell": {"a": 3.328, "c": 13.057}, "sites": [["Sc", "2g", 0, 0, 0.3653], ["Sc", "2h", "1/3", "2/3", 0.1837], ["Sn", "1a", 0, 0, 0], ["N", "2i", "2/3", "1/3", 0.2743], ["S", "1d", "1/3", "2/3", 0.5]], "relaxed_in": "r²SCAN", "starting_structure": "a calculated one from the Open Quantum Materials Database"}, "ground_state": {"method": "r²SCAN", "program": "dft", "energy_above_hull_meV_per_atom": 45, "magnetic_order": "none"}, "notes_on_the_results": {"notes": ["The free electrons' plasma energy is 3.46 eV (4.2 across c and 1.0 along c). The plasmon is given for light polarised across c, where the crystal conducts best. That polarisation's ε₁ first rises through zero at 0.85 eV, but with an ε₂ of 23 that is too damped to count as a plasmon. The lowest zero that is sharp, or has little loss, is the plasmon at 14.56 eV.", "Up to 8 eV, the mean ε₂ of the transitions between bands has local peaks of 34 at 1.2 eV and 8.2 at 5.0 eV. For light polarised across c, the ε₂ of the transitions between bands is already over 1 at 0.3 eV, the lowest energy that is looked at, so no onset is given. A clear window, in which it stays under 1 just above the plasmon, is looked for only where the plasmon lies under 5 eV.", "At 633 nm, by axis, ε is −3.7 + 12i across c and 12 + 9.8i along c. Depending on the polarisation, it reflects 52% across c and 38% along c, a contrast of 15 points by the unrounded values.", "The absorption of a small sphere of it in water has no strong, clear peak between 0.5 and 5 eV, but rises to 44 μm² per μm³ by 5 eV. The sphere's plasmon needs ε₁ near −3.5 and a small ε₂.", "From 1.26 eV to 2.58 eV, ε₁ is negative for one polarisation and positive for another, and that is the widest of several such stretches. But to count as hyperbolic it has to be larger in size than ε₂ in both, and no such range is 0.05 eV wide. Within that stretch it comes nearest at 1.56 eV, where ε is −13 + 17i across c and 11 + 9.3i along c."]}, "run_times": {"this_property": ["r²SCAN single point with independent-particle optics (8 atoms, 676 k-points, 97 bands, k·p interpolation between the k-points): 73 s on 4 vCPUs (AMD EPYC)."]}}